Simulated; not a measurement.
{"formula": "Ca2Pt3CuSn4", "space_group": "P-4m2", "property": "relaxed structure and formation energy", "method": {"name": "r²SCAN", "program": "our DFT code", "known_error": "On alloys and other crystals with few anions or none in our tests, it missed measured formation enthalpies by 0.05 eV per atom and volumes by 1.5% on average. Its competing phases and elements may have used any of our builds. Put on one zero, their energies agreed within 0.13 meV per atom in nine of ten, but about one magnetic run in fifty ended in another state."}, "notes": ["A learned potential took the relaxation's first steps, and DFT finished it. No distortion of lower symmetry was looked for, except any that an order of spins or orbitals brings, so the crystal may be unstable against one.", "The values with spin–orbit coupling rest on a further run, with no atom moved. All the others leave it out. In our tests on six compounds, our DFT code and VASP differed by 0.01 eV per atom on average in the coupling's effect on the formation energy.", "The hull is built from a list of measured and predicted phases of these elements, in the same method. Most of those were relaxed by a learned potential and then loosely by DFT, which in a few left the potential's cell as it was.", "In our tests the cohesive energies of 22 transition metals missed by 0.4 eV per atom on average, and a compound carries its elements' errors in proportion.", "The states at the Fermi level are averaged over about 0.1 eV.", "A label such as Pt1 counts that element's sites, in the structure's order.", "The formation energy is relative to fcc Ca, fcc Pt, fcc Cu and grey Sn.", "Our list of phases has no other structure of this formula, so none was compared.", "r²SCAN puts grey tin, the reference for Sn, about 0.1 eV per atom too far below white tin, the metal (against the real difference in Mehl et al., arXiv:2010.07168). So a metal's formation energy can be about 0.1 eV too high for each Sn atom, as our fit to measured intermetallics also finds, with a wide scatter. That changes its energy above the hull only where elemental Sn is a competing phase."], "values": {"formation_energy_eV_per_atom": -0.683, "energy_above_hull_meV_per_atom": 64, "cohesive_energy_eV_per_atom": 4.5, "band_gap_eV": 0.0, "states_at_fermi_level_per_eV_per_atom": 0.4, "unenhanced_sommerfeld_coefficient_mJ_per_K2_per_mol_of_atoms": 0.94, "density_g_per_cm3": 9.06, "volume_Å3_per_atom": 22.07, "magnetic_order": "none", "formation_energy_with_spin_orbit_eV_per_atom": -0.664, "band_gap_with_spin_orbit_eV": 0.0, "states_at_fermi_level_with_spin_orbit_per_eV_per_atom": 0.4, "dimensions_of_bonding": 3, "is_polar": false, "nearest_neighbours_Å": {"Pt–Sn": 2.61, "Cu–Sn": 2.64, "Ca–Sn": 3.43}, "neighbours": {"Ca": "8 Sn (4 at 3.43 and 4 at 3.61 Å), 6 Pt (2 at 3.44 and 4 at 3.48 Å) and 2 Cu at 3.44 Å [1 more Sn at 3.94 Å]", "Pt1": "4 Sn at 2.64 Å, 4 Cu at 3.20 Å and 4 Ca at 3.44 Å", "Pt2": "5 Sn (1 at 2.61 and 4 at 2.67 Å) and 4 Ca at 3.48 Å", "Cu": "4 Sn at 2.64 Å, 4 Pt at 3.20 Å and 4 Ca at 3.44 Å", "Sn1 and Sn2": "4 Pt at 2.67 Å, 4 Sn at 3.20 Å and 4 Ca at 3.61 Å [distorted cuboctahedron]", "Sn3": "3 Pt (1 at 2.61 and 2 at 2.64 Å), 2 Cu at 2.64 Å and 4 Ca at 3.43 Å [1 more Ca at 3.94 Å]"}, "lowest_mixture_of_other_formulas": [{"formula": "Ca2Pt3Sn5", "space_group": "Pnma", "share_of_atoms": 0.5, "formation_energy_eV_per_atom": -0.773, "structure_is_from": "the Materials Project"}, {"formula": "CaPtSn", "space_group": "Pnma", "share_of_atoms": 0.3, "formation_energy_eV_per_atom": -1.0, "structure_is_from": "the Materials Project"}, {"formula": "PtSn", "space_group": "P6_3/mmc", "share_of_atoms": 0.1, "formation_energy_eV_per_atom": -0.607, "structure_is_from": "the Materials Project"}, {"formula": "Cu", "share_of_atoms": 0.1}], "energy_above_that_mixture_meV_per_atom": 64}, "structure": {"cell": {"a": 4.522, "c": 10.795}, "sites": [["Ca", "2g", 0, 0.5, 0.2398], ["Pt", "1a", 0, 0, 0], ["Pt", "2g", 0, 0.5, 0.6324], ["Cu", "1b", 0.5, 0.5, 0], ["Sn", "1c", 0.5, 0.5, 0.5], ["Sn", "1d", 0, 0, 0.5], ["Sn", "2g", 0, 0.5, 0.8744]], "relaxed_in": "r²SCAN", "before_relaxation": {"source": "a calculated one from the Alexandria database", "space_group": "P-4m2", "cell": {"a": 4.543, "c": 10.995}, "sites": [["Ca", "2g", 0, 0.5, 0.2398], ["Pt", "1a", 0, 0, 0], ["Pt", "2g", 0, 0.5, 0.6342], ["Cu", "1b", 0.5, 0.5, 0], ["Sn", "1c", 0.5, 0.5, 0.5], ["Sn", "1d", 0, 0, 0.5], ["Sn", "2g", 0, 0.5, 0.874]]}}, "notes_on_the_results": {"notes": ["No lower state came from starting with parallel or opposed spins."]}, "run_times": {"relaxation_and_ground_state": ["The learned potential PET-MAD, first guess at the structure, which DFT may not use (10 atoms): 12 s on 4 vCPUs (Intel Xeon).", "Our DFT code, r²SCAN single point, 10 runs: from 13 s (10 atoms, 144 k-points, light settings) to 58 s (20 atoms, 72 k-points, spin-polarised, light settings) on 4 vCPUs (AMD EPYC), summing to 4.6 min.", "Our DFT code, r²SCAN single point (20 atoms, 72 k-points, spin-polarised, light settings): 18 s on 16 vCPUs (AMD EPYC).", "Our DFT code, r²SCAN relaxation, 2 runs (10 atoms, 5 steps): 12 s (192 k-points) and 14 s (384 k-points) on 16 vCPUs (AMD EPYC).", "Our DFT code, r²SCAN single point with band energies (10 atoms, 196 k-points, bands at 121 k-points): 13 s on 16 vCPUs (AMD EPYC).", "Our DFT code, r²SCAN single point with density of states (10 atoms, 147 k-points, 1,176-point k-mesh for the density of states): 13 s on 16 vCPUs (AMD EPYC).", "Our DFT code, r²SCAN+SOC single point with density of states (10 atoms, 147 k-points, 1,176-point k-mesh for the density of states): 44 s on 16 vCPUs (AMD EPYC).", "Together these used 50 vCPU-minutes."]}}